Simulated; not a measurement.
{"formula": "RbAsSe2", "space_group": "C2/c", "property": "effective masses", "method": {"name": "r²SCAN+rVV10 without spin–orbit coupling or phonons, as the bare bands' conductivity masses, averaged over each edge's carriers at 300 K", "program": "The DFT code and BoltzTraP2 26.3.1", "known_error": "In our tests against HSE06 with spin–orbit coupling, r²SCAN's mean masses were 8% off for the electrons of 12 semiconductors and 13% off for the holes of nine, which were mostly too light."}, "notes": ["A carrier's mass is the harmonic mean over directions.", "The distance to the next band is the least at one k-point, among the states within 0.1 eV of the edge.", "Coordinates of k are in the reciprocal axes of the conventional cell.", "The remaining notes are on the crystal's structure and ground state.", "The gap in r²SCAN+rVV10 is typically 20 to 30% too narrow, by our tests."], "caution": "Some of these results are doubtful; see the notes after them.", "structure": {"cell": {"a": 23.221, "b": 9.885, "c": 9.393, "beta": 102.15}, "sites": [["Rb", "4e", 0, 0.0112, 0.25], ["Rb", "4e", 0, 0.4666, 0.25], ["Rb", "8f", 0.2001, 0.0793, 0.3315], ["As", "8f", 0.1077, 0.2983, 0.6503], ["As", "8f", 0.1523, 0.3574, 0.0479], ["Se", "8f", 0.0569, 0.2774, 0.9952], ["Se", "8f", 0.1031, 0.0803, 0.5586], ["Se", "8f", 0.1494, 0.4061, 0.4608], ["Se", "8f", 0.1958, 0.2804, 0.8469]], "relaxed_in": "r²SCAN+rVV10", "starting_structure": "a measured one from the Crystallography Open Database"}, "values": {"electron_mass_mₑ": 1.2, "electron_masses_by_direction_mₑ": {"at 23° from [101]": 0.51, "along b": 3.0, "at 24° from [10−1]": 3.6}, "electron_density_of_states_mass_mₑ": 2.3, "effective_density_of_conduction_states_at_300_K_per_cm3": 8.8e+19, "conduction_bottom_at": "near k = (0.23, 0, 0.41)", "distance_to_the_next_conduction_band_eV": 0.0, "hole_mass_mₑ": 2.2, "hole_masses_by_direction_mₑ": {"along b": 1.1, "at 5° from the normal to the ab plane": 2.5, "at 5° from a": 18}, "hole_density_of_states_mass_mₑ": 3.3, "effective_density_of_valence_states_at_300_K_per_cm3": 1.5e+20, "valence_top_at": "near k = (0.46, 0, −0.02)", "distance_to_the_next_valence_band_eV": 0.01}, "ground_state": {"method": "r²SCAN+rVV10", "program": "dft", "energy_above_hull_meV_per_atom": 0, "magnetic_order": "none"}, "notes_on_the_results": {"notes": ["HSE06 puts the valence top at zone-boundary point k = (1, 0, 0), so the holes' masses may differ from these."]}, "run_times": {"this_property": ["r²SCAN+rVV10 single point with band energies, 7 runs (32 atoms, 9 k-points): from 10 s (bands at 2 k-points) to 4.7 min (bands at 255 k-points) on 16 vCPUs, summing to 13 min.", "BoltzTraP2, band interpolation and Boltzmann transport (32 atoms, 14 bands, 446 irreducible k-points): 17 s on 4 vCPUs (AMD EPYC).", "Together these used 3.4 vCPU-hours."]}}